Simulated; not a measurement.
{"formula": "Ti4Nb2In", "space_group": "C2/m", "property": "magnetic ground state among collinear orders", "method": {"name": "r²SCAN", "program": "dft", "known_error": "On metals with no moment on V to Ni or in an f shell in our tests, it told rightly whether a magnet has a net moment or is an antiferromagnet in 4 of 7, gave moments to 7 of 18 that have no magnetic order, and made weak magnets' moments several times too large. Its competing phases and elements may have used any of our builds. Put on one zero, their energies agreed within 0.13 meV per atom in nine of ten, but about one magnetic run in fifty ended in another state."}, "notes": ["The moments are spins alone, and a site's is that within a sphere whose radius is about 0.4 of its atom's shortest bond.", "A label such as Ti1 counts that element's sites, in the structure's order.", "The polarisation is averaged over about 0.1 eV.", "r²SCAN can give a metal moments that are too large, or that the real one lacks, and can choose the wrong order."], "caution": "Some of these results are doubtful; see the notes after them.", "structure": {"cell": {"a": 19.418, "b": 4.678, "c": 2.866, "beta": 101.49}, "sites": [["Ti", "4i", 0.1475, 0, 0.8708], ["Ti", "4i", 0.4256, 0, 0.5167], ["Nb", "4i", 0.2857, 0, 0.6877], ["In", "2a", 0, 0, 0]], "relaxed_in": "r²SCAN", "starting_structure": "a calculated one from the Alexandria database"}, "values": {"magnetic_order": "ferromagnetic", "kind_of_order_is_decided_in_this_method": true, "net_moment_μB_per_formula_unit": 4.67, "magnetisation_T": 0.43, "site_moments_μB": {"Ti1": 0.83, "Ti2": 1.08, "Nb": -0.11, "In": -0.05}, "spin_polarisation_at_fermi_level_percent": 16, "list_of_orders": [{"order": "parallel spins", "energy_meV_per_magnetic_atom": 0}, {"order": "spins opposed in none of the Ti1–Ti2 pairs at 2.84 Å, none of the Ti1–Ti1 pairs at 2.87 Å, none of the Ti2–Ti2 pairs at 2.91 Å, all of the Ti1–Ti1 pairs at 4.55 Å and all of the Ti1–Ti2 pairs at 5.35 Å", "energy_meV_per_magnetic_atom": 14.2}, {"order": "spins opposed in half of the Ti1–Ti2 pairs at 2.84 Å, none of the Ti1–Ti1 pairs at 2.87 Å, none of the Ti2–Ti2 pairs at 2.91 Å, half of the Ti1–Ti1 pairs at 4.55 Å and all of the Ti1–Ti2 pairs at 5.35 Å (0.3 to 1.0 μB on Ti)", "energy_meV_per_magnetic_atom": 25}, {"order": "spins opposed in all of the Ti1–Ti2 pairs at 2.84 Å, all of the Ti1–Ti1 pairs at 2.87 Å, none of the Ti2–Ti2 pairs at 2.91 Å, all of the Ti1–Ti1 pairs at 4.55 Å and none of the Ti1–Ti2 pairs at 5.35 Å (0.3 μB on Ti)", "energy_meV_per_magnetic_atom": 87}]}, "ground_state": {"method": "r²SCAN", "program": "dft", "energy_above_hull_meV_per_atom": 48}, "notes_on_the_results": {"notes": ["By their coarse meshes of k-points, the list's energies can be several meV off.", "This is the lowest state found from 26 collinear starts. The list's distances and energies, per Ti, are from rougher runs with fewer k-points, on the structure relaxed from parallel spins. With the two compared states relaxed and with the full k-points, the best other state lies 9.7 meV per Ti higher. The list leaves out further states, from +29 up."]}}